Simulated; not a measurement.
{"formula": "ZnMnPa2O8", "space_group": "C2", "property": "altermagnetism and spin splitting", "method": {"name": "r²SCAN", "program": "dft", "known_error": "Its classing of a given order agreed with a second analysis for all 137 antiferromagnets in our tests, so it is as sure as the calculated order and structure."}, "notes": ["These values belong to the calculated collinear order, which may well not be the real one, and another order would have others.", "The values leave out spin–orbit coupling.", "The remaining notes are on the crystal's structure and ground state.", "Few compounds of Pa have been made, so a missing competing phase is likelier than usual.", "r²SCAN can choose the wrong magnetic order, or give one to a crystal that really has none."], "caution": "The crystal's structure or ground state is in some doubt; see the notes after the results.", "structure": {"cell": {"a": 6.723, "b": 10.866, "c": 5.009, "beta": 129.81}, "sites": [["Zn", "2a", 0, 0, 0], ["Mn", "2b", 0, 0.819, 0.5], ["Pa", "2a", 0, 0.5306, 0], ["Pa", "2b", 0, 0.2647, 0.5], ["O", "4c", 0.1518, 0.697, 0.4145], ["O", "4c", 0.1657, 0.11, 0.8812], ["O", "4c", 0.2341, 0.3569, 0.0227], ["O", "4c", 0.234, 0.9283, 0.4781]], "relaxed_in": "r²SCAN", "starting_structure": "a calculated one from the Alexandria database"}, "values": {"is_altermagnet": false, "largest_spin_moment_within_a_sphere_μB": 2.51}, "ground_state": {"method": "r²SCAN", "program": "dft", "energy_above_hull_meV_per_atom": 63, "magnetic_order": "antiferromagnetic"}, "notes_on_the_results": {"notes": ["In the calculated order, spins are opposed in all of the Mn–Mn pairs at 5.01 Å and in all at 5.21 Å. The real crystal's pattern can be another.", "It isn't an altermagnet, since a translation takes one spin's atoms to the other's, which makes the two spins' bands the same at every k-point. None of the orders that were searched is one.", "The remaining notes are on the crystal's structure and ground state.", "The crystal's relaxation began in space group I-4 with 12 atoms in the primitive cell, and didn't keep that symmetry.", "Without a U, the gap in r²SCAN of a compound with moments on an open d shell can be several times too narrow."]}}